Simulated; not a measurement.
{"formula": "Hf2RhIrAs2", "space_group": "Pm", "property": "orbital make-up of the electronic states", "method": {"name": "r²SCAN, with Löwdin's projections of the states", "program": "our DFT code", "known_error": "In our tests on 61 crystals, our DFT code and VASP agreed within 0.05 eV on a centre and 1 point on a share nine times in ten, but another choice of orbitals often changes a share by 10 to 60% of itself, and typically moves a centre by 0.1 eV, or by 0.3 for an early metal's d and 0.7 for a metal's p."}, "notes": ["Our DFT code projects the states on free atoms' orbitals, made orthogonal by Löwdin's method, and our own script averages over energy, so counts and shares are approximate.", "A shell's centre is the mean energy of the middle 80% of its filled states, over all its element's atoms, and its marks are the means around their 10% and 90% points. Its count includes its share of the bonds, so a formally empty shell has one too.", "Energies are from the valence-band top, and states are counted down to −12 eV, or −17 for Hf 5d, As 4s and As 4p. A shell may have gaps between its marks, so its centre is a mean and needn't be a level. Weight in a distant band can pull a mark far out, and the centre too.", "The shares of the highest filled and the lowest empty state are means over any states that are degenerate with them. Those within 0.3 eV can differ, since a flatter band nearby can outweigh that state.", "The remaining notes are on the crystal's structure and ground state.", "The ground state's band edges weren't searched for again with spin–orbit coupling, so its gap with that may be too wide. The ground state's two gaps alone don't show whether spin–orbit coupling has inverted the bands."], "caution": "Some of these results are doubtful; see the notes after them.", "values": {"filled_shells": {"Hf 5d": {"electrons_per_atom": 2.9, "centre_eV": -2.68, "lower_mark_eV": -7.0, "upper_mark_eV": -0.6}, "Rh 4d": {"electrons_per_atom": 8.3, "centre_eV": -2.99, "lower_mark_eV": -4.9, "upper_mark_eV": -1.4}, "Ir 5d": {"electrons_per_atom": 8.0, "centre_eV": -3.12, "lower_mark_eV": -5.1, "upper_mark_eV": -1.3}, "As 4s": {"electrons_per_atom": 1.6, "centre_eV": -11.8, "lower_mark_eV": -12.3, "upper_mark_eV": -7.5}, "As 4p": {"electrons_per_atom": 3.7, "centre_eV": -3.93, "lower_mark_eV": -6.0, "upper_mark_eV": -0.9}}, "shares_within_0.3_eV_of_the_valence_band_top_percent": {"Hf 5d": 72, "As 4p": 16, "Ir 5d": 4, "Rh 4d": 3, "the rest": 5}, "shares_within_0.3_eV_of_the_conduction_band_bottom_percent": {"As 4s": 39, "Hf 5d": 14, "As 4p": 2, "Ir 5d": 1, "Rh 4d": 1, "the rest": 43}, "shares_of_the_highest_filled_state_percent": {"Hf 5d": 83, "As 4p": 11, "Rh 4d": 1, "the rest": 5}, "shares_of_the_lowest_empty_state_percent": {"As 4s": 48, "As 4p": 1, "Hf 5d": 1, "the rest": 50}}, "structure": {"cell": {"a": 7.436, "b": 4.293, "c": 14.236, "beta": 100.03}, "sites": [["Hf", "1a", 0, 0, 0], ["Hf", "1a", 0.2478, 0, 0.7499], ["Hf", "1a", 0.4981, 0, 0.5008], ["Hf", "1a", 0.7495, 0, 0.2484], ["Hf", "1b", 0.0023, 0.5, 0.5011], ["Hf", "1b", 0.2491, 0.5, 0.2484], ["Hf", "1b", 0.5, 0.5, 0.0011], ["Hf", "1b", 0.7522, 0.5, 0.7512], ["Rh", "1a", 0.1869, 0, 0.5631], ["Rh", "1a", 0.6876, 0, 0.0611], ["Rh", "1a", 0.9374, 0, 0.8135], ["Rh", "1b", 0.1862, 0.5, 0.0614], ["Ir", "1a", 0.4377, 0, 0.3128], ["Ir", "1b", 0.438, 0.5, 0.8132], ["Ir", "1b", 0.6882, 0.5, 0.5628], ["Ir", "1b", 0.9372, 0.5, 0.3131], ["As", "1a", 0.125, 0, 0.3754], ["As", "1a", 0.3744, 0, 0.124], ["As", "1a", 0.6254, 0, 0.8753], ["As", "1a", 0.8756, 0, 0.6258], ["As", "1b", 0.1244, 0.5, 0.8752], ["As", "1b", 0.3746, 0.5, 0.6255], ["As", "1b", 0.6249, 0.5, 0.3752], ["As", "1b", 0.8745, 0.5, 0.1241]], "relaxed_in": "r²SCAN", "starting_structure": "a calculated one from the Open Quantum Materials Database"}, "ground_state": {"method": "r²SCAN", "program": "our DFT code", "energy_above_hull_meV_per_atom": 0, "magnetic_order": "none"}, "notes_on_the_results": {"notes": ["At the conduction-band bottom the band is so light that few k-points lie near it, so the shares within 0.3 eV of it may be off by 10 points.", "The rest of the states lies in shells that aren't named, such as most elements' outer s, or in no orbital, as between the atoms. At the conduction-band bottom it is so large that the named shells are a poor description. Most metals' empty p shells aren't projected on, so their neighbours' counts and shares take in part of that weight.", "These states are calculated without spin–orbit coupling, which would split Hf 5d and Ir 5d, and could mix or swap the make-up of the band edges.", "The remaining notes are on the crystal's structure and ground state.", "In r²SCAN, a gap as narrow as this crystal's is often half the real one, or less."]}, "run_times": {"this_property": ["Our DFT code, r²SCAN single point with density of states (24 atoms, 84 k-points, 416-point k-mesh for the density of states): 7.8 min on 16 vCPUs (Intel Xeon)."]}}